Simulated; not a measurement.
{"formula": "Ba2CrO3F", "space_group": "P4/nmm", "property": "band gap and magnetic moments under pressure", "method": {"name": "r²SCAN+U (U = 1 eV on Cr), from cells of slightly less and more volume with the shape and atoms relaxed, at 0 K", "program": "dft", "known_error": "In our tests of r²SCAN on nine mostly stiff crystals without moments, the gap's dE/d ln V was on average 1.0 eV from the measured one and its dE/dP 7 meV per GPa, though a soft crystal's error per GPa can be many times that, and those tests say nothing of a magnet's slopes."}, "notes": ["The remaining notes are on the crystal's structure and ground state.", "In our tests on oxides, the gap in r²SCAN with a U missed measured ones by 0.5 eV on average, and was about as often too wide as too narrow.", "r²SCAN+U can choose the wrong magnetic order, or give one to a crystal that really has none."], "values": {"gap_slope_with_pressure_meV_per_GPa": 34.0, "gap_slope_with_log_volume_eV": -3.11, "least_direct_gap_slope_with_log_volume_eV": -3.1, "log_moment_slope_with_log_volume": 0.14, "hydrostatic_bulk_modulus_GPa": 91.6}, "structure": {"origin_choice": 2, "cell": {"a": 3.995, "c": 13.628}, "sites": [["Ba", "2c", 0.25, 0.25, 0.1043], ["Ba", "2c", 0.25, 0.25, 0.3772], ["Cr", "2c", 0.25, 0.25, 0.7657], ["O", "2c", 0.25, 0.25, 0.9049], ["O", "4f", 0.75, 0.25, 0.2511], ["F", "2c", 0.25, 0.25, 0.5839]], "relaxed_in": "r²SCAN+U (U = 1 eV on Cr)", "starting_structure": "a calculated one from the Open Quantum Materials Database"}, "ground_state": {"method": "r²SCAN+U", "program": "dft", "energy_above_hull_meV_per_atom": 0, "band_gap_eV": 2.65, "magnetic_order": "antiferromagnetic"}, "notes_on_the_results": {"notes": ["With 2% less and more volume (steps of 0.02 in ln V), and the shape and atoms relaxed, in the same magnetic order, the pressure changes by +1.94 and −1.72 GPa, which is a bulk modulus of 91.6 GPa. Each 1% of volume changes a by 0.22% and c by 0.56%.", "The r²SCAN+U gap changes by +65 meV when squeezed and by −60 meV when stretched, so dE/d ln V is −3.11 eV and dE/dP is 34.0 meV per GPa.", "The gap stays direct, so the least direct gap has nearly the same slope.", "The integral of the spin density's size, which is 0.44 μB per atom, changes by −0.28% when squeezed and by +0.28% when stretched, so d ln m/d ln V is 0.14."]}, "run_times": {"this_property": ["r²SCAN+U relaxation in a fixed cell, 6 runs (28 atoms, 100 k-points, spin-polarised): from 28 s (2 steps) to 66 s (6 steps) on 16 vCPUs (Intel Xeon), summing to 5.3 min.", "r²SCAN+U single point with band energies, 3 runs (28 atoms, 100 k-points, bands at 74 k-points, spin-polarised): 65 to 89 s each on 16 vCPUs (Intel Xeon), summing to 4.0 min.", "Together these used 2.5 vCPU-hours."]}}